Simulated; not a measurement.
{"formula": "Ba2Sr", "space_group": "Cm", "property": "magnetic ground state among collinear orders", "method": {"name": "r²SCAN", "program": "dft", "known_error": "On metals with no moment on V to Ni or in an f shell in our tests, it told rightly whether a magnet has a net moment or is an antiferromagnet in 4 of 7, gave moments to 7 of 18 that have no magnetic order, and made weak magnets' moments several times too large. Its competing phases and elements may have used any of our builds. Put on one zero, their energies agreed within 0.13 meV per atom in nine of ten, but about one magnetic run in fifty ended in another state."}, "notes": ["The moments are spins alone, and a site's is that within a sphere whose radius is about 0.4 of its atom's shortest bond.", "A label such as Ba1 counts that element's sites, in the structure's order."], "caution": "Some of these results are doubtful; see the notes after them.", "structure": {"cell": {"a": 16.422, "b": 4.506, "c": 10.633, "beta": 104.52}, "sites": [["Ba", "2a", 0, 0, 0], ["Ba", "2a", 0.0535, 0, 0.6095], ["Ba", "2a", 0.3304, 0, 0.6669], ["Ba", "2a", 0.6662, 0, 0.3309], ["Sr", "2a", 0.3862, 0, 0.272], ["Sr", "2a", 0.7231, 0, 0.9486]], "relaxed_in": "r²SCAN", "starting_structure": "a calculated one from the Alexandria database"}, "values": {"magnetic_order": "ferromagnetic", "kind_of_order_is_decided_in_this_method": false, "net_moment_μB_per_formula_unit": 0.07, "magnetisation_T": 0.005, "site_moments_μB": {"Ba1": -0.05, "Ba2": -0.04, "Ba3": -0.06, "Ba4": -0.04}, "spin_polarisation_at_fermi_level_percent": -17, "list_of_orders": [{"order": "parallel spins with another filling of the orbitals", "energy_meV_per_magnetic_atom": -27}, {"order": "spins opposed in all of the Ba1–Ba3 pairs at 7.21 Å", "energy_meV_per_magnetic_atom": -1.0}, {"order": "parallel spins", "energy_meV_per_magnetic_atom": 0}, {"order": "spins opposed in all of the Ba1–Ba2 pairs at 4.42 Å, none of the Ba2–Ba2 pairs at 4.46 Å and all of the Ba1–Ba2 pairs at 6.40 Å", "energy_meV_per_magnetic_atom": 37}]}, "ground_state": {"method": "r²SCAN", "program": "dft", "energy_above_hull_meV_per_atom": 0}, "notes_on_the_results": {"notes": ["A rougher run with slight opposed spins ended close enough in energy to parallel spins that those may not be the lowest, so the kind of order isn't decided.", "By their coarse meshes of k-points, the list's energies can be several meV off.", "The polarisation is averaged over about 0.1 eV, and is negative since it favours the minority spin.", "DFT often gives a metal weak moments that the real one lacks, so this one's may not be real.", "This is the lowest state found from 14 collinear starts. The list's distances and energies, per Ba, are from rougher runs with fewer k-points, on the structure relaxed from parallel spins. With the two compared states relaxed and with the full k-points, the best other state lies 27 meV per Ba higher. The list leaves out further states, from +13.3 up. One rougher run, whose opposed spins are slight within the atomic spheres, ended 12.2 meV per Ba above parallel spins, and isn't counted among the other states. So parallel spins may lead by less or not at all."]}}